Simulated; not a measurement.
{"series": "on several surfaces: AlCl₃ monomer dissociates at its bond to Cl", "what_changes": "the surface", "about": "These values are gathered from the members' own records, and the series may have further members that aren't given here. A pair of members is compared in the methods that have both. The methods disagree on it if two put it in opposite orders, each by more than any stated margin, and it's otherwise too close to tell if one is within that margin. Signs are counted likewise. A percentage is null where the mean size is within the margin. Agreement between methods doesn't show that they're right.", "quantities": [{"quantity": "the barrier from the lowest earlier minimum on the surface to the saddle, in eV", "methods_and_checks": [{"for": ["bare Al(111)", "bare Cu(111)", "bare Ir(111)", "bare Mo(110)", "bare Pt(111)", "bare Rh(111)", "bare Ru(0001)", "bare Ta(110)", "bare TiN(100)", "bare W(110)", "bare cubic TaN(100), distorted"], "about": "Plane-wave PAW DFT on slabs in the DFT code, with no zero-point terms. A learned potential proposed the structures, r²SCAN+rVV10 converged them, and any other method is a single point on those. This sort of step missed our check against measurements. Against 10 barriers from the gas to the dissociation of H₂, CH₄ and NH₃ on elemental metals, derived from experiments, r²SCAN+rVV10 was off by 0.34 eV on average (55% of their mean size), and too low in 9. Of 24 differences over 0.3 eV between those cases, r²SCAN+rVV10 had the right sign in 24, and was off by 0.26 eV (35%) on average. Most of the references are for a rigid face, where ours relaxes. That of H₂ on Ru is on the way in from the gas, where ours is a later saddle. No precursor was checked. RPBE has no dispersion term, so can put a state that dispersion binds, as it does a large adsorbed molecule, far too high. The methods' agreement is therefore also counted without it."}, {"for": ["bare Co(0001)"], "about": "Plane-wave PAW DFT on slabs in the DFT code, with no zero-point terms. A learned potential proposed the structures, r²SCAN+rVV10 converged them, and any other method is a single point on those. This sort of step missed our check against measurements. Against 10 barriers from the gas to the dissociation of H₂, CH₄ and NH₃ on elemental metals, derived from experiments, r²SCAN+rVV10 was off by 0.34 eV on average (55% of their mean size), and too low in 9. Of 24 differences over 0.3 eV between those cases, r²SCAN+rVV10 had the right sign in 24, and was off by 0.26 eV (35%) on average. Most of the references are for a rigid face, where ours relaxes. That of H₂ on Ru is on the way in from the gas, where ours is a later saddle. No precursor was checked. The methods' agreement is therefore also counted without them."}, {"for": ["bare Ge(100), with buckled dimers (p(2×2))", "bare α-Al₂O₃(0001)"], "about": "Plane-wave PAW DFT on slabs in the DFT code, with no zero-point terms. A learned potential proposed the structures, r²SCAN+rVV10 converged them, and any other method is a single point on those. This sort of step missed our check against measurements. Against 2 measured activation energies of water's and methanol's sticking on Si(001), with zero-point terms added, r²SCAN+rVV10 was off by 0.45 eV on average (123% of their mean size), and too low in each. On the same structures the error was 0.27 eV (74%) in HSE06-D3(BJ), 0.33 eV (92%) in rev-vdW-DF2, 0.15 eV (40%) in RPBE. An apparent activation energy of sticking is only a rough measure of the saddle's energy from the gas. No precursor was checked. RPBE has no dispersion term, so can put a state that dispersion binds, as it does a large adsorbed molecule, far too high. The methods' agreement is therefore also counted without it."}], "members": [{"member": "bare Al(111)", "r²SCAN+rVV10": 0.43, "rev-vdW-DF2": 0.38, "RPBE": 0.35}, {"member": "bare Co(0001)", "note": "Only a later part of the step has a saddle."}, {"member": "bare Cu(111)", "note": "Only a part of the step has a saddle."}, {"member": "bare Ge(100), with buckled dimers (p(2×2))", "note": "Its own record lists a doubt. Its saddle is very loose, or another motion's.", "r²SCAN+rVV10": 0.55, "HSE06-D3(BJ)": 0.51, "rev-vdW-DF2": 0.52, "RPBE": 0.43}, {"member": "bare Ir(111)", "r²SCAN+rVV10": 0.34, "rev-vdW-DF2": 0.34, "RPBE": 0.41}, {"member": "bare Mo(110)", "note": "A path with no barrier was found."}, {"member": "bare Pt(111)", "note": "Its own record lists a doubt.", "r²SCAN+rVV10": 0.36, "rev-vdW-DF2": 0.34, "RPBE": 0.39}, {"member": "bare Rh(111)", "note": "Its own record lists a doubt.", "r²SCAN+rVV10": 0.09, "rev-vdW-DF2": 0.09, "RPBE": 0.16}, {"member": "bare Ru(0001)", "note": "Its own record lists a doubt.", "r²SCAN+rVV10": 0.03, "rev-vdW-DF2": 0.04, "RPBE": 0.07}, {"member": "bare Ta(110)", "note": "A path with no barrier was found."}, {"member": "bare TiN(100)", "note": "Its own record lists a doubt. The program warned of one of its states in rev-vdW-DF2 and RPBE.", "r²SCAN+rVV10": 1.19, "rev-vdW-DF2": 1.15, "RPBE": 1.27}, {"member": "bare W(110)", "r²SCAN+rVV10": 0.01, "rev-vdW-DF2": 0.01, "RPBE": 0.03}, {"member": "bare cubic TaN(100), distorted", "note": "Its own record lists a doubt.", "r²SCAN+rVV10": 0.45, "rev-vdW-DF2": 0.45, "RPBE": 0.98}, {"member": "bare α-Al₂O₃(0001)", "note": "No stable product was found."}], "agreement": {"margin": 0.03, "all methods but RPBE": {"on_each_member's_sign": {"agree": 7, "disagree": 0, "too_close_to_tell": 2}, "on_each_pair's_order": {"agree": 33, "disagree": 0, "too_close_to_tell": 3}}, "all methods": {"on_each_member's_sign": {"agree": 7, "disagree": 0, "too_close_to_tell": 2}, "on_each_pair's_order": {"agree": 29, "disagree": 3, "too_close_to_tell": 4}}, "rev-vdW-DF2 against r²SCAN+rVV10": {"on_each_member's_sign": {"agree": 7, "disagree": 0, "too_close_to_tell": 2}, "on_each_pair's_order": {"agree": 33, "disagree": 0, "too_close_to_tell": 3}, "mean_difference": -0.0144, "mean_absolute_difference_as_percent_of_the_mean_size": 4.3, "mean_absolute_difference_in_changes_between_members_as_percent_of_their_mean_size": 6.2}, "RPBE against r²SCAN+rVV10": {"on_each_member's_sign": {"agree": 7, "disagree": 0, "too_close_to_tell": 2}, "on_each_pair's_order": {"agree": 29, "disagree": 3, "too_close_to_tell": 4}, "mean_difference": 0.0711, "mean_absolute_difference_as_percent_of_the_mean_size": 30.1, "mean_absolute_difference_in_changes_between_members_as_percent_of_their_mean_size": 45.4}}}, {"quantity": "the largest rise on the whole way from the reactants to the products, any desorption included, in eV", "methods_and_checks": [{"for": ["bare Al(111)", "bare Cu(111)", "bare Ir(111)", "bare Mo(110)", "bare Pt(111)", "bare Rh(111)", "bare Ru(0001)", "bare Ta(110)", "bare TiN(100)", "bare W(110)", "bare cubic TaN(100), distorted"], "about": "Plane-wave PAW DFT on slabs in the DFT code, with no zero-point terms. A learned potential proposed the structures, r²SCAN+rVV10 converged them, and any other method is a single point on those. This sort of step missed our check against measurements. Against 10 barriers from the gas to the dissociation of H₂, CH₄ and NH₃ on elemental metals, derived from experiments, r²SCAN+rVV10 was off by 0.34 eV on average (55% of their mean size), and too low in 9. Of 24 differences over 0.3 eV between those cases, r²SCAN+rVV10 had the right sign in 24, and was off by 0.26 eV (35%) on average. Most of the references are for a rigid face, where ours relaxes. That of H₂ on Ru is on the way in from the gas, where ours is a later saddle. No precursor was checked. RPBE has no dispersion term, so can put a state that dispersion binds, as it does a large adsorbed molecule, far too high. The methods' agreement is therefore also counted without it."}, {"for": ["bare Co(0001)"], "about": "Plane-wave PAW DFT on slabs in the DFT code, with no zero-point terms. A learned potential proposed the structures, r²SCAN+rVV10 converged them, and any other method is a single point on those. This sort of step missed our check against measurements. Against 10 barriers from the gas to the dissociation of H₂, CH₄ and NH₃ on elemental metals, derived from experiments, r²SCAN+rVV10 was off by 0.34 eV on average (55% of their mean size), and too low in 9. Of 24 differences over 0.3 eV between those cases, r²SCAN+rVV10 had the right sign in 24, and was off by 0.26 eV (35%) on average. Most of the references are for a rigid face, where ours relaxes. That of H₂ on Ru is on the way in from the gas, where ours is a later saddle. No precursor was checked. The methods' agreement is therefore also counted without them."}, {"for": ["bare Ge(100), with buckled dimers (p(2×2))", "bare α-Al₂O₃(0001)"], "about": "Plane-wave PAW DFT on slabs in the DFT code, with no zero-point terms. A learned potential proposed the structures, r²SCAN+rVV10 converged them, and any other method is a single point on those. This sort of step missed our check against measurements. Against 2 measured activation energies of water's and methanol's sticking on Si(001), with zero-point terms added, r²SCAN+rVV10 was off by 0.45 eV on average (123% of their mean size), and too low in each. On the same structures the error was 0.27 eV (74%) in HSE06-D3(BJ), 0.33 eV (92%) in rev-vdW-DF2, 0.15 eV (40%) in RPBE. An apparent activation energy of sticking is only a rough measure of the saddle's energy from the gas. No precursor was checked. RPBE has no dispersion term, so can put a state that dispersion binds, as it does a large adsorbed molecule, far too high. The methods' agreement is therefore also counted without it."}], "members": [{"member": "bare Al(111)", "r²SCAN+rVV10": 0.43, "rev-vdW-DF2": 0.38, "RPBE": 0.35}, {"member": "bare Co(0001)", "note": "Only a later part of the step has a saddle."}, {"member": "bare Cu(111)", "note": "Its own record lists a doubt. One of its bonds parts where no saddle was located, so its value may be too low.", "r²SCAN+rVV10": 0.18, "rev-vdW-DF2": 0.2, "RPBE": 0.21}, {"member": "bare Ge(100), with buckled dimers (p(2×2))", "note": "Its own record lists a doubt. Its saddle is very loose, or another motion's.", "r²SCAN+rVV10": 0.55, "HSE06-D3(BJ)": 0.51, "rev-vdW-DF2": 0.52, "RPBE": 0.55}, {"member": "bare Ir(111)", "r²SCAN+rVV10": 0.34, "rev-vdW-DF2": 0.34, "RPBE": 0.41}, {"member": "bare Mo(110)", "note": "A path with no barrier was found. The rise from the adsorbed complex is unknown."}, {"member": "bare Pt(111)", "note": "Its own record lists a doubt.", "r²SCAN+rVV10": 0.36, "rev-vdW-DF2": 0.34, "RPBE": 0.39}, {"member": "bare Rh(111)", "note": "Its own record lists a doubt.", "r²SCAN+rVV10": 0.09, "rev-vdW-DF2": 0.09, "RPBE": 0.16}, {"member": "bare Ru(0001)", "note": "Its own record lists a doubt.", "r²SCAN+rVV10": 0.03, "rev-vdW-DF2": 0.04, "RPBE": 0.07}, {"member": "bare Ta(110)", "note": "No saddle was found. Its own record lists a doubt.", "r²SCAN+rVV10": 0.0}, {"member": "bare TiN(100)", "note": "Its own record lists a doubt. The program warned of one of its states in rev-vdW-DF2 and RPBE.", "r²SCAN+rVV10": 1.19, "rev-vdW-DF2": 1.15, "RPBE": 1.27}, {"member": "bare W(110)", "r²SCAN+rVV10": 0.01, "rev-vdW-DF2": 0.01, "RPBE": 0.03}, {"member": "bare cubic TaN(100), distorted", "note": "Its own record lists a doubt.", "r²SCAN+rVV10": 0.45, "rev-vdW-DF2": 0.45, "RPBE": 0.98}, {"member": "bare α-Al₂O₃(0001)", "note": "No stable product was found."}], "agreement": {"margin": 0.03, "all methods but RPBE": {"on_each_member's_sign": {"agree": 8, "disagree": 0, "too_close_to_tell": 2}, "on_each_pair's_order": {"agree": 42, "disagree": 0, "too_close_to_tell": 3}}, "all methods": {"on_each_member's_sign": {"agree": 8, "disagree": 0, "too_close_to_tell": 2}, "on_each_pair's_order": {"agree": 39, "disagree": 3, "too_close_to_tell": 3}}, "rev-vdW-DF2 against r²SCAN+rVV10": {"on_each_member's_sign": {"agree": 8, "disagree": 0, "too_close_to_tell": 2}, "on_each_pair's_order": {"agree": 42, "disagree": 0, "too_close_to_tell": 3}, "mean_difference": -0.011, "mean_absolute_difference_as_percent_of_the_mean_size": 4.7, "mean_absolute_difference_in_changes_between_members_as_percent_of_their_mean_size": 7.1}, "RPBE against r²SCAN+rVV10": {"on_each_member's_sign": {"agree": 8, "disagree": 0, "too_close_to_tell": 2}, "on_each_pair's_order": {"agree": 39, "disagree": 3, "too_close_to_tell": 3}, "mean_difference": 0.079, "mean_absolute_difference_as_percent_of_the_mean_size": 26.2, "mean_absolute_difference_in_changes_between_members_as_percent_of_their_mean_size": 38.2}}}, {"quantity": "the saddle's energy from the gas, in eV", "methods_and_checks": [{"for": ["bare Al(111)", "bare Cu(111)", "bare Ir(111)", "bare Mo(110)", "bare Pt(111)", "bare Rh(111)", "bare Ru(0001)", "bare Ta(110)", "bare TiN(100)", "bare W(110)", "bare cubic TaN(100), distorted"], "about": "Plane-wave PAW DFT on slabs in the DFT code, with no zero-point terms. A learned potential proposed the structures, r²SCAN+rVV10 converged them, and any other method is a single point on those. This sort of step missed our check against measurements. Against 10 barriers from the gas to the dissociation of H₂, CH₄ and NH₃ on elemental metals, derived from experiments, r²SCAN+rVV10 was off by 0.34 eV on average (55% of their mean size), and too low in 9. Of 24 differences over 0.3 eV between those cases, r²SCAN+rVV10 had the right sign in 24, and was off by 0.26 eV (35%) on average. Most of the references are for a rigid face, where ours relaxes. That of H₂ on Ru is on the way in from the gas, where ours is a later saddle. No precursor was checked. RPBE has no dispersion term, so can put a state that dispersion binds, as it does a large adsorbed molecule, far too high. The methods' agreement is therefore also counted without it."}, {"for": ["bare Co(0001)"], "about": "Plane-wave PAW DFT on slabs in the DFT code, with no zero-point terms. A learned potential proposed the structures, r²SCAN+rVV10 converged them, and any other method is a single point on those. This sort of step missed our check against measurements. Against 10 barriers from the gas to the dissociation of H₂, CH₄ and NH₃ on elemental metals, derived from experiments, r²SCAN+rVV10 was off by 0.34 eV on average (55% of their mean size), and too low in 9. Of 24 differences over 0.3 eV between those cases, r²SCAN+rVV10 had the right sign in 24, and was off by 0.26 eV (35%) on average. Most of the references are for a rigid face, where ours relaxes. That of H₂ on Ru is on the way in from the gas, where ours is a later saddle. No precursor was checked. The methods' agreement is therefore also counted without them."}, {"for": ["bare Ge(100), with buckled dimers (p(2×2))", "bare α-Al₂O₃(0001)"], "about": "Plane-wave PAW DFT on slabs in the DFT code, with no zero-point terms. A learned potential proposed the structures, r²SCAN+rVV10 converged them, and any other method is a single point on those. This sort of step missed our check against measurements. Against 2 measured activation energies of water's and methanol's sticking on Si(001), with zero-point terms added, r²SCAN+rVV10 was off by 0.45 eV on average (123% of their mean size), and too low in each. On the same structures the error was 0.27 eV (74%) in HSE06-D3(BJ), 0.33 eV (92%) in rev-vdW-DF2, 0.15 eV (40%) in RPBE. An apparent activation energy of sticking is only a rough measure of the saddle's energy from the gas. No precursor was checked. RPBE has no dispersion term, so can put a state that dispersion binds, as it does a large adsorbed molecule, far too high. The methods' agreement is therefore also counted without it."}], "members": [{"member": "bare Al(111)", "r²SCAN+rVV10": -0.77, "rev-vdW-DF2": -0.87, "RPBE": -0.07}, {"member": "bare Co(0001)", "note": "Only a later part of the step has a saddle."}, {"member": "bare Cu(111)", "note": "Only a part of the step has a saddle."}, {"member": "bare Ge(100), with buckled dimers (p(2×2))", "note": "Its own record lists a doubt. Its saddle is very loose, or another motion's.", "r²SCAN+rVV10": -1.23, "HSE06-D3(BJ)": -1.44, "rev-vdW-DF2": -1.0, "RPBE": -0.43}, {"member": "bare Ir(111)", "r²SCAN+rVV10": -1.92, "rev-vdW-DF2": -1.54, "RPBE": -0.24}, {"member": "bare Mo(110)", "note": "A path with no barrier was found."}, {"member": "bare Pt(111)", "note": "Its own record lists a doubt.", "r²SCAN+rVV10": -1.76, "rev-vdW-DF2": -1.41, "RPBE": -0.14}, {"member": "bare Rh(111)", "note": "Its own record lists a doubt.", "r²SCAN+rVV10": -2.41, "rev-vdW-DF2": -2.02, "RPBE": -0.74}, {"member": "bare Ru(0001)", "note": "Its own record lists a doubt.", "r²SCAN+rVV10": -2.6, "rev-vdW-DF2": -2.24, "RPBE": -1.03}, {"member": "bare Ta(110)", "note": "A path with no barrier was found."}, {"member": "bare TiN(100)", "note": "Its own record lists a doubt.", "r²SCAN+rVV10": -1.82, "rev-vdW-DF2": -1.48, "RPBE": -0.14}, {"member": "bare W(110)", "r²SCAN+rVV10": -2.71, "rev-vdW-DF2": -2.41, "RPBE": -1.35}, {"member": "bare cubic TaN(100), distorted", "note": "Its own record lists a doubt.", "r²SCAN+rVV10": -3.0, "rev-vdW-DF2": -2.58, "RPBE": -0.98}, {"member": "bare α-Al₂O₃(0001)", "note": "No stable product was found."}], "agreement": {"margin": 0.03, "all methods but RPBE": {"on_each_member's_sign": {"agree": 9, "disagree": 0}, "on_each_pair's_order": {"agree": 36, "disagree": 0}}, "all methods": {"on_each_member's_sign": {"agree": 9, "disagree": 0}, "on_each_pair's_order": {"agree": 30, "disagree": 5, "too_close_to_tell": 1}}, "rev-vdW-DF2 against r²SCAN+rVV10": {"on_each_member's_sign": {"agree": 9, "disagree": 0}, "on_each_pair's_order": {"agree": 36, "disagree": 0}, "mean_difference": 0.297, "mean_absolute_difference_as_percent_of_the_mean_size": 15.8, "mean_absolute_difference_in_changes_between_members_as_percent_of_their_mean_size": 17.5}, "RPBE against r²SCAN+rVV10": {"on_each_member's_sign": {"agree": 9, "disagree": 0}, "on_each_pair's_order": {"agree": 30, "disagree": 5, "too_close_to_tell": 1}, "mean_difference": 1.46, "mean_absolute_difference_as_percent_of_the_mean_size": 71.9, "mean_absolute_difference_in_changes_between_members_as_percent_of_their_mean_size": 55.4}}}, {"quantity": "the adsorption energy, in eV", "methods_and_checks": [{"for": ["bare Al(111)", "bare Cu(111)", "bare Ir(111)", "bare Mo(110)", "bare Pt(111)", "bare Rh(111)", "bare Ru(0001)", "bare TiN(100)", "bare W(110)", "bare cubic TaN(100), distorted"], "about": "Plane-wave PAW DFT on slabs in the DFT code, with no zero-point terms. A learned potential proposed the structures, r²SCAN+rVV10 converged them, and any other method is a single point on those. This sort of step missed our check against measurements. Against 10 barriers from the gas to the dissociation of H₂, CH₄ and NH₃ on elemental metals, derived from experiments, r²SCAN+rVV10 was off by 0.34 eV on average (55% of their mean size), and too low in 9. Of 24 differences over 0.3 eV between those cases, r²SCAN+rVV10 had the right sign in 24, and was off by 0.26 eV (35%) on average. Most of the references are for a rigid face, where ours relaxes. That of H₂ on Ru is on the way in from the gas, where ours is a later saddle. No precursor was checked. RPBE has no dispersion term, so can put a state that dispersion binds, as it does a large adsorbed molecule, far too high. The methods' agreement is therefore also counted without it."}, {"for": ["bare Co(0001)"], "about": "Plane-wave PAW DFT on slabs in the DFT code, with no zero-point terms. A learned potential proposed the structures, r²SCAN+rVV10 converged them, and any other method is a single point on those. This sort of step missed our check against measurements. Against 10 barriers from the gas to the dissociation of H₂, CH₄ and NH₃ on elemental metals, derived from experiments, r²SCAN+rVV10 was off by 0.34 eV on average (55% of their mean size), and too low in 9. Of 24 differences over 0.3 eV between those cases, r²SCAN+rVV10 had the right sign in 24, and was off by 0.26 eV (35%) on average. Most of the references are for a rigid face, where ours relaxes. That of H₂ on Ru is on the way in from the gas, where ours is a later saddle. No precursor was checked. The methods' agreement is therefore also counted without them."}, {"for": ["bare Ge(100), with buckled dimers (p(2×2))", "bare α-Al₂O₃(0001)"], "about": "Plane-wave PAW DFT on slabs in the DFT code, with no zero-point terms. A learned potential proposed the structures, r²SCAN+rVV10 converged them, and any other method is a single point on those. This sort of step missed our check against measurements. Against 2 measured activation energies of water's and methanol's sticking on Si(001), with zero-point terms added, r²SCAN+rVV10 was off by 0.45 eV on average (123% of their mean size), and too low in each. On the same structures the error was 0.27 eV (74%) in HSE06-D3(BJ), 0.33 eV (92%) in rev-vdW-DF2, 0.15 eV (40%) in RPBE. An apparent activation energy of sticking is only a rough measure of the saddle's energy from the gas. No precursor was checked. RPBE has no dispersion term, so can put a state that dispersion binds, as it does a large adsorbed molecule, far too high. The methods' agreement is therefore also counted without it."}], "members": [{"member": "bare Al(111)", "r²SCAN+rVV10": -1.21, "rev-vdW-DF2": -1.24, "RPBE": -0.42}, {"member": "bare Co(0001)", "note": "Its own record lists a doubt. Its path starts with one bond already parted, for which no saddle was located. Its barrier is out of a deeper well, in which a bond has already changed.", "r²SCAN+rVV10": -2.1, "rev-vdW-DF2": -1.78, "RPBE": -0.58}, {"member": "bare Cu(111)", "note": "Its own record lists a doubt.", "r²SCAN+rVV10": -1.62, "rev-vdW-DF2": -1.23, "RPBE": -0.18}, {"member": "bare Ge(100), with buckled dimers (p(2×2))", "note": "Its own record lists a doubt.", "r²SCAN+rVV10": -1.78, "HSE06-D3(BJ)": -1.95, "rev-vdW-DF2": -1.52, "RPBE": -0.85}, {"member": "bare Ir(111)", "r²SCAN+rVV10": -2.27, "rev-vdW-DF2": -1.88, "RPBE": -0.66}, {"member": "bare Mo(110)", "note": "Its own record lists a doubt.", "r²SCAN+rVV10": -2.73, "rev-vdW-DF2": -2.44, "RPBE": -1.3}, {"member": "bare Pt(111)", "note": "Its own record lists a doubt.", "r²SCAN+rVV10": -2.12, "rev-vdW-DF2": -1.75, "RPBE": -0.53}, {"member": "bare Rh(111)", "note": "Its own record lists a doubt.", "r²SCAN+rVV10": -2.5, "rev-vdW-DF2": -2.1, "RPBE": -0.89}, {"member": "bare Ru(0001)", "note": "Its own record lists a doubt.", "r²SCAN+rVV10": -2.63, "rev-vdW-DF2": -2.28, "RPBE": -1.1}, {"member": "bare TiN(100)", "note": "Its own record lists a doubt. The program warned of one of its states in rev-vdW-DF2 and RPBE.", "r²SCAN+rVV10": -3.01, "rev-vdW-DF2": -2.63, "RPBE": -1.41}, {"member": "bare W(110)", "r²SCAN+rVV10": -2.71, "rev-vdW-DF2": -2.42, "RPBE": -1.38}, {"member": "bare cubic TaN(100), distorted", "note": "Its own record lists a doubt.", "r²SCAN+rVV10": -3.45, "rev-vdW-DF2": -3.03, "RPBE": -1.96}, {"member": "bare α-Al₂O₃(0001)", "r²SCAN+rVV10": -5.7, "HSE06-D3(BJ)": -5.88, "rev-vdW-DF2": -5.29, "RPBE": -4.11, "ωB97M-V": -5.67}], "agreement": {"margin": 0.03, "rev-vdW-DF2 against r²SCAN+rVV10": {"on_each_member's_sign": {"agree": 13, "disagree": 0}, "on_each_pair's_order": {"agree": 75, "disagree": 0, "too_close_to_tell": 3}, "mean_difference": 0.326, "mean_absolute_difference_as_percent_of_the_mean_size": 12.7, "mean_absolute_difference_in_changes_between_members_as_percent_of_their_mean_size": 9.8}, "HSE06-D3(BJ) against r²SCAN+rVV10": {"on_each_member's_sign": {"agree": 2, "disagree": 0}, "on_each_pair's_order": {"agree": 1, "disagree": 0}, "mean_difference": -0.175, "mean_absolute_difference_as_percent_of_the_mean_size": 4.7, "mean_absolute_difference_in_changes_between_members_as_percent_of_their_mean_size": 0.3}, "RPBE against r²SCAN+rVV10": {"on_each_member's_sign": {"agree": 13, "disagree": 0}, "on_each_pair's_order": {"agree": 71, "disagree": 4, "too_close_to_tell": 3}, "mean_difference": 1.42, "mean_absolute_difference_as_percent_of_the_mean_size": 54.6, "mean_absolute_difference_in_changes_between_members_as_percent_of_their_mean_size": 23.0}}}, {"quantity": "the reaction energy, in eV", "methods_and_checks": [{"for": ["bare Al(111)", "bare Cu(111)", "bare Ir(111)", "bare Mo(110)", "bare Pt(111)", "bare Rh(111)", "bare Ru(0001)", "bare Ta(110)", "bare TiN(100)", "bare W(110)", "bare cubic TaN(100), distorted"], "about": "Plane-wave PAW DFT on slabs in the DFT code, with no zero-point terms. A learned potential proposed the structures, r²SCAN+rVV10 converged them, and any other method is a single point on those. This sort of step missed our check against measurements. Against 10 barriers from the gas to the dissociation of H₂, CH₄ and NH₃ on elemental metals, derived from experiments, r²SCAN+rVV10 was off by 0.34 eV on average (55% of their mean size), and too low in 9. Of 24 differences over 0.3 eV between those cases, r²SCAN+rVV10 had the right sign in 24, and was off by 0.26 eV (35%) on average. Most of the references are for a rigid face, where ours relaxes. That of H₂ on Ru is on the way in from the gas, where ours is a later saddle. No precursor was checked. RPBE has no dispersion term, so can put a state that dispersion binds, as it does a large adsorbed molecule, far too high. The methods' agreement is therefore also counted without it."}, {"for": ["bare Co(0001)"], "about": "Plane-wave PAW DFT on slabs in the DFT code, with no zero-point terms. A learned potential proposed the structures, r²SCAN+rVV10 converged them, and any other method is a single point on those. This sort of step missed our check against measurements. Against 10 barriers from the gas to the dissociation of H₂, CH₄ and NH₃ on elemental metals, derived from experiments, r²SCAN+rVV10 was off by 0.34 eV on average (55% of their mean size), and too low in 9. Of 24 differences over 0.3 eV between those cases, r²SCAN+rVV10 had the right sign in 24, and was off by 0.26 eV (35%) on average. Most of the references are for a rigid face, where ours relaxes. That of H₂ on Ru is on the way in from the gas, where ours is a later saddle. No precursor was checked. The methods' agreement is therefore also counted without them."}, {"for": ["bare Ge(100), with buckled dimers (p(2×2))"], "about": "Plane-wave PAW DFT on slabs in the DFT code, with no zero-point terms. A learned potential proposed the structures, r²SCAN+rVV10 converged them, and any other method is a single point on those. This sort of step missed our check against measurements. Against 2 measured activation energies of water's and methanol's sticking on Si(001), with zero-point terms added, r²SCAN+rVV10 was off by 0.45 eV on average (123% of their mean size), and too low in each. On the same structures the error was 0.27 eV (74%) in HSE06-D3(BJ), 0.33 eV (92%) in rev-vdW-DF2, 0.15 eV (40%) in RPBE. An apparent activation energy of sticking is only a rough measure of the saddle's energy from the gas. No precursor was checked. RPBE has no dispersion term, so can put a state that dispersion binds, as it does a large adsorbed molecule, far too high. The methods' agreement is therefore also counted without it."}], "members": [{"member": "bare Al(111)", "r²SCAN+rVV10": -0.86, "rev-vdW-DF2": -0.96, "RPBE": -0.17}, {"member": "bare Co(0001)", "note": "Its own record lists a doubt. Its barrier is out of a deeper well, in which a bond has already changed.", "r²SCAN+rVV10": -2.28, "rev-vdW-DF2": -1.92, "RPBE": -0.65}, {"member": "bare Cu(111)", "note": "Its own record lists a doubt.", "r²SCAN+rVV10": -1.55, "rev-vdW-DF2": -1.1, "RPBE": 0.0}, {"member": "bare Ge(100), with buckled dimers (p(2×2))", "note": "Its own record lists a doubt.", "r²SCAN+rVV10": -1.41, "HSE06-D3(BJ)": -1.57, "rev-vdW-DF2": -1.09, "RPBE": -0.42}, {"member": "bare Ir(111)", "r²SCAN+rVV10": -2.26, "rev-vdW-DF2": -1.84, "RPBE": -0.47}, {"member": "bare Mo(110)", "note": "Other bonds changed too, so its value isn't this step's."}, {"member": "bare Pt(111)", "note": "Its own record lists a doubt.", "r²SCAN+rVV10": -2.14, "rev-vdW-DF2": -1.68, "RPBE": -0.28}, {"member": "bare Rh(111)", "note": "Its own record lists a doubt.", "r²SCAN+rVV10": -2.71, "rev-vdW-DF2": -2.34, "RPBE": -0.99}, {"member": "bare Ru(0001)", "note": "Its own record lists a doubt.", "r²SCAN+rVV10": -2.97, "rev-vdW-DF2": -2.64, "RPBE": -1.35}, {"member": "bare Ta(110)", "note": "Its own record lists a doubt.", "r²SCAN+rVV10": -3.68, "rev-vdW-DF2": -3.19, "RPBE": -2.24}, {"member": "bare TiN(100)", "note": "Its own record lists a doubt.", "r²SCAN+rVV10": -2.21, "rev-vdW-DF2": -1.85, "RPBE": -0.62}, {"member": "bare W(110)", "r²SCAN+rVV10": -3.08, "rev-vdW-DF2": -2.75, "RPBE": -1.59}, {"member": "bare cubic TaN(100), distorted", "note": "Its own record lists a doubt.", "r²SCAN+rVV10": -3.41, "rev-vdW-DF2": -2.95, "RPBE": -1.48}], "agreement": {"margin": 0.03, "rev-vdW-DF2 against r²SCAN+rVV10": {"on_each_member's_sign": {"agree": 12, "disagree": 0}, "on_each_pair's_order": {"agree": 63, "disagree": 0, "too_close_to_tell": 3}, "mean_difference": 0.354, "mean_absolute_difference_as_percent_of_the_mean_size": 15.6, "mean_absolute_difference_in_changes_between_members_as_percent_of_their_mean_size": 14.4}, "RPBE against r²SCAN+rVV10": {"on_each_member's_sign": {"agree": 11, "disagree": 0, "too_close_to_tell": 1}, "on_each_pair's_order": {"agree": 59, "disagree": 5, "too_close_to_tell": 2}, "mean_difference": 1.53, "mean_absolute_difference_as_percent_of_the_mean_size": 64.1, "mean_absolute_difference_in_changes_between_members_as_percent_of_their_mean_size": 38.7}}}]}